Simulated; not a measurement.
{"formula": "La3NiZn3", "space_group": "Imm2", "property": "electric field gradients and quadrupole couplings", "method": {"name": "r²SCAN", "program": "our DFT code", "known_error": "In our tests on 74 crystals, 83 quadrupole couplings of various elements lay typically 10% from the measured ones, and within 25% four times in five, though small ones can be far off."}, "notes": ["The gradients are for atoms at rest. Vzz is the tensor's principal value of largest size. A coupling is the size of eQVzz/h, for the isotope's tabulated quadrupole moment Q (Stone, IAEA, INDC(NDS)-0833, 2021). A site's number counts its element's sites in the structure's order.", "The gradient at Ni is less sure than the known error says. In our repeats of gradients over 0.3 × 10²¹ V/m² that passed our other checks, our DFT code's and VASP's sizes differed by over a quarter at 17 of 48 sites of Ni and 12 of 44 of Ir, against 4% of all others."], "caution": "Some of these results are doubtful; see the notes after them.", "structure": {"cell": {"a": 3.858, "b": 4.596, "c": 19.296}, "sites": [["La", "2a", 0, 0, 0], ["La", "2a", 0, 0, 0.3625], ["La", "2b", 0, 0.5, 0.1698], ["Ni", "2b", 0, 0.5, 0.6044], ["Zn", "2a", 0, 0, 0.5431], ["Zn", "2a", 0, 0, 0.8103], ["Zn", "2b", 0, 0.5, 0.735]], "relaxed_in": "r²SCAN", "starting_structure": "a calculated one from the Alexandria database"}, "values": {"sites": {"La1": {"Vzz_1e21_V_per_m2": -6.56, "asymmetry": 0.18, "Vzz_axis": "along b", "isotope": "139La", "quadrupole_coupling_size_MHz": 32.7, "highest_NQR_line_MHz": 6.98}, "La2": {"Vzz_1e21_V_per_m2": 5.44, "asymmetry": 0.35, "Vzz_axis": "along a", "isotope": "139La", "quadrupole_coupling_size_MHz": 27.1, "highest_NQR_line_MHz": 5.73}, "La3": {"Vzz_1e21_V_per_m2": -5.03, "asymmetry": 0.67, "Vzz_axis": "along b", "isotope": "139La", "quadrupole_coupling_size_MHz": 25.0, "highest_NQR_line_MHz": 5.11}, "Ni": {"Vzz_1e21_V_per_m2": 7.77, "asymmetry": 0.59, "isotope": "61Ni", "quadrupole_coupling_size_MHz": 30.4, "highest_NQR_line_MHz": 16.1}, "Zn1": {"Vzz_1e21_V_per_m2": 7.58, "asymmetry": 0.69, "isotope": "67Zn", "quadrupole_coupling_size_MHz": 22.4, "highest_NQR_line_MHz": 6.23}, "Zn2": {"Vzz_1e21_V_per_m2": 6.02, "asymmetry": 0.36, "isotope": "67Zn", "quadrupole_coupling_size_MHz": 17.8, "highest_NQR_line_MHz": 5.21}, "Zn3": {"Vzz_1e21_V_per_m2": 6.97, "asymmetry": 0.35, "isotope": "67Zn", "quadrupole_coupling_size_MHz": 20.6, "highest_NQR_line_MHz": 6.03}}}, "ground_state": {"method": "r²SCAN", "program": "our DFT code", "energy_above_hull_meV_per_atom": 27, "magnetic_order": "none"}, "notes_on_the_results": {"notes": ["At Ni, Zn1, Zn2 and Zn3, a coarser mesh of k-points may change the gradient by up to a quarter, or by 0.04 × 10²¹ V/m² where it is small."]}, "run_times": {"this_property": ["Our DFT code, r²SCAN single point with electric field gradients, 2 runs (7 atoms): 32 s (1,296 k-points) and 49 s (2,700 k-points) on 16 vCPUs (AMD EPYC)."]}}